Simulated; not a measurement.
{"formula": "CuU3O10", "space_group": "P-1", "property": "phonon spectrum", "method": {"name": "harmonic phonons by finite displacements in r²SCAN", "program": "The DFT code for the forces and phonopy 4.13 for the interpolation, with our own scripts for the force constants and sums", "known_error": "In our tests of r²SCAN on magnetic insulators, mostly with a U, the highest optical frequency at Γ, without any longitudinal shift, was typically 1% from the measured one and at worst 35% (17 crystals), and the entropy, which lacks the spins' part, up to 22% too low (4)."}, "notes": ["The force constants are from frozen waves at 8 distinct wavevectors, on a superlattice that is at least 11 Å across.", "The LO–TO splitting is from Born charges and ε∞ found by perturbation theory with PBEsol+U, on the crystal as relaxed in PBEsol+U, with a U of 7 eV on Cu, so the longitudinal modes and the highest frequency are less sure than the rest.", "The optical frequencies at Γ are without the shift of the longitudinal modes.", "The sums over the modes are given whether or not the crystal survives to each temperature, and leave out anharmonicity, thermal expansion and the spins' part.", "An instability between the calculated wavevectors could be missed, as could a weak one to a uniform strain.", "The Debye temperature is that of a Debye spectrum with the same mean frequency, and can lie far from the usual one, which rests on the sound waves.", "The dispersion's lines are in the reciprocal axes of the conventional cell, and run from Γ up to the wave that doubles the primitive cell. A point with * is interpolated, which is least sure for the lowest branches, and can make a real mode imaginary. At ζ = 0 the longitudinal modes have their shift for that direction.", "Wavevectors q are in the reciprocal axes of the conventional cell.", "The vibrations are calculated without spin–orbit coupling, which can shift them with such heavy atoms.", "The remaining notes are on the crystal's structure and ground state.", "With spin–orbit coupling a gap in r²SCAN is usually too narrow, so it needn't be nearer the real one than the gap without.", "r²SCAN can choose the wrong magnetic order, or give one to a crystal that really has none."], "caution": "The crystal's structure or ground state is in some doubt; see the notes after the results.", "values": {"has_imaginary_modes": false, "highest_frequency_cm-1": 913, "optical_frequencies_at_gamma_cm-1": [88, 91, 96, 111, 114, 134, 145, 151, 154, 170, 187, 206, 209, 209, 231, 234, 250, 252, 256, 259, 273, 280, 302, 303, 307, 312, 361, 388, 405, 456, 472, 538, 558, 635, 643, 699, 803, 819, 833], "highest_longitudinal_frequency_at_gamma_cm-1": 913, "frequencies_at_zone_boundary_cm-1": {"q = (0, 0, 1/2)": [42, 53, 72, 80, 88, 107, 116, 118, 121, 144, 148, 152, 168, 188, 204, 213, 222, 224, 228, 238, 259, 265, 268, 279, 285, 291, 296, 310, 348, 365, 398, 414, 491, 518, 535, 561, 618, 668, 743, 810, 832, 834], "q = (1/2, 1/2, 0)": [42, 46, 65, 89, 93, 107, 113, 133, 143, 150, 157, 161, 181, 188, 194, 210, 213, 230, 238, 243, 252, 252, 259, 264, 280, 286, 303, 306, 310, 364, 391, 402, 463, 482, 561, 611, 643, 703, 706, 806, 836, 847], "q = (0, 1/2, 1/2)": [48, 60, 82, 84, 91, 104, 113, 136, 143, 157, 160, 170, 176, 178, 193, 215, 219, 220, 230, 230, 234, 251, 268, 273, 277, 287, 300, 311, 342, 359, 391, 410, 442, 493, 520, 609, 666, 668, 731, 785, 838, 841], "q = (1/2, 0, 1/2)": [58, 69, 77, 77, 89, 96, 125, 128, 138, 152, 154, 174, 175, 180, 199, 203, 212, 217, 234, 238, 244, 257, 258, 270, 286, 292, 299, 306, 346, 359, 401, 425, 451, 459, 530, 609, 644, 658, 761, 804, 831, 832], "q = (1/2, 1/2, 1/2)": [65, 71, 78, 87, 89, 117, 124, 131, 135, 159, 162, 166, 179, 190, 194, 211, 216, 218, 227, 228, 248, 263, 264, 267, 270, 286, 292, 312, 340, 360, 376, 399, 472, 501, 532, 562, 677, 692, 724, 789, 845, 848], "q = (1/2, 0, 0)": [67, 71, 72, 80, 93, 95, 105, 116, 125, 141, 154, 166, 175, 200, 212, 213, 215, 224, 233, 240, 241, 242, 250, 272, 288, 297, 303, 315, 324, 348, 388, 399, 458, 491, 524, 609, 647, 694, 740, 795, 828, 851], "q = (0, 1/2, 0)": [67, 68, 74, 87, 89, 97, 106, 111, 128, 142, 157, 171, 178, 201, 213, 213, 222, 223, 229, 234, 239, 243, 253, 268, 284, 299, 313, 324, 325, 340, 388, 396, 417, 521, 560, 610, 649, 656, 748, 789, 828, 853]}, "dispersion_cm-1": {"(ζ, 0, 0)": {"ζ = 0": [0, 0, 0, 88, 92, 96, 111, 116, 135, 145, 151, 160, 170, 187, 206, 209, 210, 232, 237, 252, 253, 256, 260, 279, 280, 302, 306, 307, 315, 361, 388, 453, 456, 473, 538, 570, 635, 662, 761, 803, 833, 855], "ζ = 1/4*": [37, 48, 73, 84, 88, 95, 104, 118, 119, 142, 153, 165, 174, 198, 203, 212, 217, 231, 234, 239, 245, 251, 257, 276, 284, 301, 305, 312, 322, 350, 395, 413, 459, 494, 519, 597, 641, 673, 753, 802, 827, 853], "ζ = 1/2": [67, 71, 72, 80, 93, 95, 105, 116, 125, 141, 154, 166, 175, 200, 212, 213, 215, 224, 233, 240, 241, 242, 250, 272, 288, 297, 303, 315, 324, 348, 388, 399, 458, 491, 524, 609, 647, 694, 740, 795, 828, 851]}, "(0, ζ, 0)": {"ζ = 0": [0, 0, 0, 88, 92, 96, 111, 114, 136, 146, 151, 154, 181, 187, 206, 209, 209, 231, 238, 250, 252, 256, 263, 275, 280, 302, 303, 307, 316, 367, 388, 419, 456, 489, 538, 635, 638, 649, 724, 803, 833, 857], "ζ = 1/4*": [39, 42, 72, 82, 91, 102, 109, 117, 122, 137, 158, 159, 179, 193, 204, 214, 219, 231, 235, 238, 246, 250, 258, 274, 281, 301, 307, 314, 321, 353, 394, 412, 423, 508, 555, 608, 644, 665, 730, 801, 828, 856], "ζ = 1/2": [67, 68, 74, 87, 89, 97, 106, 111, 128, 142, 157, 171, 178, 201, 213, 213, 222, 223, 229, 234, 239, 243, 253, 268, 284, 299, 313, 324, 325, 340, 388, 396, 417, 521, 560, 610, 649, 656, 748, 789, 828, 853]}, "(0, 0, ζ)": {"ζ = 0": [0, 0, 0, 88, 91, 96, 111, 116, 134, 149, 151, 155, 176, 187, 206, 209, 210, 232, 247, 250, 252, 256, 259, 273, 280, 302, 307, 310, 317, 388, 400, 414, 456, 533, 538, 568, 635, 656, 752, 803, 831, 833], "ζ = 1/4*": [27, 32, 59, 82, 90, 98, 111, 120, 131, 137, 151, 159, 175, 185, 206, 207, 216, 228, 241, 243, 254, 260, 264, 278, 278, 299, 301, 310, 331, 380, 399, 414, 471, 528, 537, 565, 625, 663, 747, 806, 831, 834], "ζ = 1/2": [42, 53, 72, 80, 88, 107, 116, 118, 121, 144, 148, 152, 168, 188, 204, 213, 222, 224, 228, 238, 259, 265, 268, 279, 285, 291, 296, 310, 348, 365, 398, 414, 491, 518, 535, 561, 618, 668, 743, 810, 832, 834]}}, "density_of_states": {"bin_width_cm-1": 50, "percent_of_modes": [2, 11, 11, 10, 17, 12, 7, 5, 3, 3, 3, 2, 2, 3, 2, 1, 5, 1, 0]}, "mean_frequency_cm-1": 317, "mean_frequency_by_element_cm-1": {"Cu": 190, "U": 158, "O": 377}, "debye_temperature_of_the_mean_frequency_K": 608, "widest_gap_cm-1": 22, "branch_groups": [{"branches": 39, "range_cm-1": [0, 763], "kinetic_energy_percent": {"O": 70, "U": 23}}, {"branches": 1, "range_cm-1": [785, 810], "kinetic_energy_percent": {"O": 99}}, {"branches": 2, "range_cm-1": [819, 913], "kinetic_energy_percent": {"O": 92}}], "zero_point_energy_meV_per_atom": 58.9, "vibrational_free_energy_meV_per_atom": {"50 K": 59, "100 K": 56, "200 K": 44, "298 K": 24, "600 K": -76, "1000 K": -264}, "vibrational_entropy_J_per_K_mol_atoms": {"50 K": 2.0, "100 K": 6.8, "200 K": 16.1, "298 K": 23.5, "600 K": 38.8, "1000 K": 51.0}, "isochoric_heat_capacity_J_per_K_mol_atoms": {"50 K": 4.1, "100 K": 10.0, "200 K": 16.8, "298 K": 20.0, "600 K": 23.3, "1000 K": 24.3}, "isochoric_specific_heat_at_298_K_J_per_g_K": 0.298, "mean_on_site_force_constant_N_per_m": {"Cu": 168, "U": 649, "O": 179}, "rms_displacement_along_one_axis_at_298_K_Å": {"Cu": 0.087, "U": 0.067, "O": 0.105}, "rms_displacement_along_one_axis_at_0_K_Å": {"Cu": 0.043, "U": 0.027, "O": 0.064}, "rms_displacement_by_axis_at_298_K_Å": {"Cu": {"a": 0.1, "b": 0.1, "c": 0.064}, "U": {"a": 0.066, "b": 0.07, "c": 0.064}, "O": {"a": 0.106, "b": 0.107, "c": 0.103}}}, "structure": {"cell": {"a": 5.608, "b": 5.62, "c": 7.59, "alpha": 71.04, "beta": 69.92, "gamma": 70.61}, "sites": [["Cu", "1a", 0, 0, 0], ["U", "1b", 0, 0, 0.5], ["U", "2i", 0.4547, 0.5445, 0.7701], ["O", "2i", 0.0821, 0.9274, 0.7492], ["O", "2i", 0.2392, 0.3296, 0.8619], ["O", "2i", 0.2909, 0.6869, 0.4689], ["O", "2i", 0.3141, 0.2346, 0.3521], ["O", "2i", 0.3061, 0.7019, 0.0363]], "relaxed_in": "r²SCAN", "starting_structure": "a calculated one from the Materials Project"}, "ground_state": {"method": "r²SCAN", "program": "dft", "energy_above_hull_meV_per_atom": 0, "magnetic_order": "antiferromagnetic"}, "notes_on_the_results": {"notes": ["The zone's boundary is listed only where a wave doubles the cell. The softest mode there has 82% of its kinetic energy on U and 18% on O. O moves furthest.", "The forces are those of its calculated antiferromagnetic order at 0 K.", "The remaining notes are on the crystal's structure and ground state.", "Without a U, the gap in r²SCAN of a compound with moments on an open d shell can be several times too narrow."]}, "run_times": {"this_property": ["r²SCAN single point, 207 runs (spin-polarised): from 1.8 min (28 atoms, 72 k-points) to 8.7 min (56 atoms, 36 k-points) on 16 vCPUs (AMD EPYC), summing to 14 h.", "PBEsol+U single point, 3 runs (28 atoms, spin-polarised): from 32 s (24 k-points) to 1.8 min (105 k-points) on 16 vCPUs (AMD EPYC), summing to 2.9 min.", "PBEsol+U search for the lowest filling of the orbitals (28 atoms, 8 k-points, spin-polarised, light settings): 34 s on 4 vCPUs (AMD EPYC).", "PBEsol+U relaxation (28 atoms, 24 k-points, spin-polarised, 8 steps): 2.8 min on 16 vCPUs (AMD EPYC).", "PBEsol+U single point with band energies, 2 runs (28 atoms, 105 k-points, spin-polarised): 1.8 min (bands at 77 k-points) and 2.2 min (bands at 109 k-points) on 16 vCPUs (AMD EPYC).", "PBEsol+U DFPT permittivity and Born charges with their ground state (28 atoms, 64 k-points, 64-point k-mesh for the field's response in a reduced basis, spin-polarised): 7.2 min on 32 vCPUs (AMD EPYC).", "phonopy, phonon spectrum and thermal properties from given force constants (14 atoms): 7 s on 4 vCPUs (AMD EPYC).", "phonopy, phonon density of states from given force constants (14 atoms): 3 s on 4 vCPUs (AMD EPYC).", "phonopy, phonon dispersion from given force constants (14 atoms): 2 s on 4 vCPUs (AMD EPYC).", "Together these used 228 vCPU-hours."]}}